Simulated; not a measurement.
{"material": "amorphous SiO₂/largely crystalline HfO₂ with an oxide layer of 50% Mg and 50% W, at 3.6×10¹⁴ cations/cm²", "family": "thinner and thicker dipole layers between amorphous silica and largely crystalline hafnia", "design": {"dopant": "Mg", "codopant": "W", "share": 50, "cations": 4}, "added_cations_1e14_per_cm2": {"Mg": 1.81, "W": 1.81}, "method": "Learned potentials made this structure. NEP89 quenched the two films, and PET-MAD relaxed them, and then, with every mass set to 25 u, melted the middle of the stack at 5000 K, held it at 3200 K for 4.5 ps, cooled it to 1400 K in 9 ps and then to 100 K, and relaxed it. r²SCAN at 500 eV (PAW, Γ point, dipole correction) then relaxed it for up to 12 steps, towards 0.12 eV/Å. Atoms tagged 0 stayed where the potentials put them, and those tagged 2 moved as one body. The undoped stacks' and crystalline oxides' values were calculated beforehand in the DFT code, with the same PAW files. A threshold shift is the vacuum step of a blank, which is the same stack with a layer of HfO₂, less this stack's. The blank's layer has as many cations as this one. What HSE06 adds to the blank is taken from a blank with eight. No cell was tested for whether bonds still join the silica to the hafnia.", "check_against_measurements": "At this dose the method failed its check. With La, Al and Y, mean shifts from the blank were 0.165 V off, where predicting no shift gives 0.166, though the three came out in the measured order. From the stack with no layer, which wasn't the check's zero, they were 0.05 V off. The measured values were interpolated or scaled from other doses, and the other elements and quantities are unchecked at this one. Measured with Mg alone, in other stacks: −0.2 V (Ritzenthaler et al., ICICDT 2015) and −0.5 V (Sato et al., VLSI Symposium 2008), both at unknown doses. No measured shift was compared for W.", "limits": "There is no silicon channel, gate metal or fixed charge, and the layer was put at the interface by hand. The potentials have no explicit long-range electrostatics. PET-MAD's energies favour large dipoles more than r²SCAN's do, so it probably exaggerates differences between layers. The slab's free faces can set its gap. The melt's height is fixed by an assumed volume for each oxide, which the added thickness mostly repeats.", "note": "This is one small glass. Its step scatters from glass to glass by 0.6 to 1.2 V, depending on the layer, so only the mean of many is a prediction. A state's shares are as the DFT code divides it among the atoms, and another division would give other shares.", "zero_of_the_shifts": "The blank only adds HfO₂ to HfO₂, which should shift nothing, yet its vacuum step lies 0.21 ± 0.05 V from that of the stack with no layer, for an unknown cause. So the zero of these shifts is unsure by about that much, and those from the blank were mostly more negative than the measured ones.", "threshold_shift_of_all_cells_V": {"mean": -0.209, "standard_error": 0.069, "cells": 128, "mean_from_the_stack_with_no_layer": 0.004}, "r2SCAN": {"vacuum_step_hafnia_less_silica_eV": -1.535, "slab_gap_eV": 2.985, "highest_filled_state_shares": {"O": 0.96, "Si": 0.01, "Hf": 0.04, "Mg": 0.0, "W": 0.0}, "lowest_empty_state_shares": {"O": 0.38, "Si": 0.01, "Hf": 0.05, "Mg": 0.0, "W": 0.56}, "threshold_shift_V": 0.347, "largest_force_left_eV_per_angstrom": 0.094, "dopants": {"Mg": {"effective_coordination_number": 4.27, "oxygen_bond_angstrom": 2.015, "share_of_its_oxygens_on_Si": 0.33, "share_of_its_oxygens_on_Hf": 0.78}, "W": {"effective_coordination_number": 4.81, "oxygen_bond_angstrom": 1.86, "share_of_its_oxygens_on_Si": 0.2, "share_of_its_oxygens_on_Hf": 0.6}}, "Si_O_Si_bridges": 44, "oxygens_on_one_Si": 9, "O_O_bonds": 0}, "structure_from_the_learned_potentials": {"cell_angstrom": [10.5, 10.5, 28.0], "elements": "O O O O O O Si O O O O O Si Si O O Si O O Si O O Si Si O O O Si O Si Si O O O O O Si O O O Si O O Si Si Si O Si Si Si Si Si O O Si Si O O O O O Si O O Si O O O O O O O Hf O Hf Hf O Hf Hf Hf O Hf O O O O O O O Hf Hf O Hf Hf O O O O Hf O O O Hf O O O O Hf O O O O O Hf O O O Hf Hf Hf O Hf O O O Hf Hf O O O O O O O O O O Hf Hf O O O Hf O O O O Mg O O O O Mg W W O", "tags": "110111010000111101000011111101010110011010100010111110011111100110000001211121212222122121212111212211212112111221112111122221221122122221211122111111111111", "positions_angstrom": [[8.56, 3.326, 11.508], [1.644, 1.541, 12.446], [5.738, 10.232, 6.261], [10.393, 10.382, 15.906], [2.398, 7.244, 14.14], [3.586, 0.218, 11.072], [6.43, 6.566, 7.489], [1.831, 7.846, 11.548], [1.25, 0.537, 7.374], [0.655, 1.933, 5.254], [3.642, 8.702, 6.699], [6.142, 5.999, 9.011], [4.893, 3.65, 11.145], [4.838, 6.305, 9.913], [10.063, 1.33, 9.047], [3.895, 0.873, 13.704], [0.728, 7.141, 7.89], [2.218, 1.711, 9.448], [9.621, 7.134, 5.344], [8.644, 1.46, 8.229], [10.139, 5.967, 7.648], [3.02, 0.403, 5.581], [2.031, 3.104, 12.16], [9.074, 9.944, 11.825], [8.439, 8.518, 12.337], [8.06, 0.61, 11.172], [10.303, 9.509, 10.812], [8.844, 7.041, 13.117], [0.461, 9.756, 5.149], [2.85, 0.424, 12.524], [0.999, 1.764, 8.411], [3.472, 2.954, 11.473], [2.16, 6.698, 7.238], [0.715, 7.324, 9.465], [5.991, 2.489, 10.865], [4.944, 6.432, 6.775], [1.363, 0.512, 5.758], [7.782, 2.403, 9.189], [9.716, 0.22, 13.089], [7.773, 0.113, 8.002], [3.078, 0.305, 9.495], [8.379, 9.39, 5.832], [8.8, 6.898, 14.832], [7.14, 9.61, 6.889], [4.124, 10.233, 6.639], [3.674, 7.267, 7.41], [3.024, 10.248, 16.079], [10.28, 2.947, 6.239], [1.071, 8.614, 10.333], [5.82, 6.032, 12.675], [1.561, 8.14, 13.095], [7.614, 2.182, 10.795], [9.666, 5.714, 12.478], [0.056, 8.493, 7.295], [9.87, 8.713, 5.842], [4.242, 10.474, 15.05], [4.818, 9.025, 14.645], [4.336, 4.758, 10.065], [5.124, 6.862, 11.415], [7.346, 6.388, 12.812], [0.742, 3.846, 11.553], [9.252, 5.818, 6.292], [8.962, 2.128, 6.777], [2.088, 9.679, 13.219], [9.767, 4.092, 12.321], [9.746, 4.379, 5.648], [3.961, 7.389, 9.005], [6.796, 8.162, 7.553], [7.65, 5.815, 6.697], [4.055, 0.388, 8.132], [0.745, 3.134, 7.554], [2.08, 9.527, 9.443], [5.183, 6.756, 21.321], [5.496, 0.791, 15.73], [8.782, 0.791, 17.398], [8.366, 5.577, 16.366], [5.182, 2.872, 22.795], [6.839, 8.027, 18.587], [3.432, 4.168, 22.425], [10.201, 1.454, 14.461], [1.683, 2.872, 22.797], [6.934, 9.419, 22.422], [10.433, 0.389, 21.036], [6.933, 2.918, 20.84], [5.122, 6.196, 14.126], [5.185, 8.124, 22.792], [5.182, 0.064, 22.847], [8.357, 1.456, 15.403], [3.431, 2.917, 20.84], [1.487, 5.893, 17.392], [3.433, 9.418, 22.422], [10.189, 10.257, 18.386], [6.93, 4.168, 22.424], [10.159, 3.453, 18.626], [5.192, 6.965, 19.283], [1.816, 1.621, 19.148], [3.433, 0.39, 21.033], [10.253, 4.94, 17.001], [8.681, 6.754, 21.322], [10.436, 8.168, 20.836], [7.504, 9.821, 17.792], [8.29, 4.405, 18.328], [10.433, 9.416, 22.423], [2.004, 9.418, 18.418], [3.434, 5.641, 21.035], [0.261, 7.519, 16.957], [8.695, 1.924, 19.175], [1.682, 6.754, 21.32], [1.635, 6.942, 19.177], [3.271, 7.017, 17.031], [2.479, 3.766, 13.603], [8.683, 8.123, 22.793], [8.682, 0.065, 22.851], [6.676, 3.29, 18.811], [4.779, 3.198, 15.153], [6.742, 2.1, 13.527], [10.434, 2.916, 20.842], [1.533, 0.591, 17.307], [0.063, 8.398, 18.772], [3.381, 3.068, 18.797], [1.609, 1.903, 15.159], [5.184, 1.505, 21.322], [3.434, 8.167, 20.838], [1.682, 5.314, 22.848], [5.182, 5.314, 22.849], [4.021, 7.345, 15.165], [1.683, 1.504, 21.324], [8.684, 2.873, 22.797], [7.34, 4.077, 15.489], [5.109, 1.71, 19.206], [8.679, 5.314, 22.851], [6.931, 5.64, 21.035], [1.652, 4.28, 18.667], [6.936, 8.169, 20.837], [1.682, 8.122, 22.791], [6.935, 0.392, 21.034], [1.684, 0.063, 22.85], [3.553, 8.15, 18.717], [10.432, 4.168, 22.426], [3.128, 2.212, 16.991], [4.99, 4.208, 18.45], [8.764, 7.405, 19.151], [8.685, 1.505, 21.325], [10.43, 5.64, 21.037], [2.558, 4.711, 16.049], [0.028, 7.968, 13.532], [9.913, 3.307, 13.741], [10.085, 8.449, 15.366], [6.927, 2.04, 17.28], [7.029, 6.798, 17.064], [5.56, 4.47, 12.354], [5.06, 9.219, 18.141], [5.715, 0.458, 17.736], [6.645, 2.384, 15.195], [2.973, 3.169, 15.288], [10.44, 2.156, 17.193]]}, "structure_after_r2SCAN": {"cell_angstrom": [10.5, 10.5, 28.0], "elements": "O O O O O O Si O O O O O Si Si O O Si O O Si O O Si Si O O O Si O Si Si O O O O O Si O O O Si O O Si Si Si O Si Si Si Si Si O O Si Si O O O O O Si O O Si O O O O O O O Hf O Hf Hf O Hf Hf Hf O Hf O O O O O O O Hf Hf O Hf Hf O O O O Hf O O O Hf O O O O Hf O O O O O Hf O O O Hf Hf Hf O Hf O O O Hf Hf O O O O O O O O O O Hf Hf O O O Hf O O O O Mg O O O O Mg W W O", "tags": "110111010000111101000011111101010110011010100010111110011111100110000001211121212222122121212111212211212112111221112111122221221122122221211122111111111111", "positions_angstrom": [[8.653, 3.581, 11.393], [1.655, 1.794, 12.507], [5.738, 10.232, 6.261], [10.414, 10.875, 15.956], [2.518, 7.568, 14.2], [3.608, 0.387, 11.077], [6.43, 6.566, 7.489], [1.868, 7.96, 11.59], [1.25, 0.537, 7.374], [0.655, 1.933, 5.254], [3.642, 8.702, 6.699], [6.142, 5.999, 9.011], [4.938, 3.804, 11.226], [4.866, 6.378, 9.924], [10.064, 1.326, 9.043], [3.947, 1.135, 13.676], [0.728, 7.141, 7.89], [2.227, 1.765, 9.429], [9.621, 7.134, 5.344], [8.644, 1.46, 8.229], [10.139, 5.967, 7.648], [3.02, 0.403, 5.581], [2.076, 3.348, 12.169], [9.161, 10.151, 11.862], [8.482, 8.742, 12.352], [8.169, 0.836, 11.221], [10.382, 9.647, 10.866], [8.882, 7.276, 13.107], [0.461, 9.756, 5.149], [2.89, 0.676, 12.524], [0.999, 1.764, 8.411], [3.533, 3.062, 11.546], [2.16, 6.698, 7.238], [0.73, 7.404, 9.468], [6.087, 2.708, 10.916], [4.944, 6.432, 6.775], [1.363, 0.512, 5.758], [7.804, 2.458, 9.16], [9.752, 0.403, 13.178], [7.773, 0.113, 8.002], [3.101, 0.372, 9.503], [8.379, 9.39, 5.832], [8.78, 7.268, 14.806], [7.14, 9.61, 6.889], [4.124, 10.233, 6.639], [3.674, 7.267, 7.41], [3.046, 10.828, 16.14], [10.28, 2.947, 6.239], [1.102, 8.688, 10.355], [5.879, 6.251, 12.67], [1.632, 8.372, 13.12], [7.7, 2.384, 10.78], [9.751, 5.991, 12.437], [0.056, 8.493, 7.295], [9.87, 8.713, 5.842], [4.27, 10.89, 15.106], [4.826, 9.395, 14.838], [4.323, 4.865, 10.141], [5.204, 7.026, 11.372], [7.424, 6.547, 12.757], [0.816, 4.087, 11.496], [9.252, 5.818, 6.292], [8.962, 2.128, 6.777], [2.131, 9.919, 13.187], [9.833, 4.372, 12.233], [9.746, 4.379, 5.648], [3.961, 7.389, 9.005], [6.796, 8.162, 7.553], [7.65, 5.815, 6.697], [4.055, 0.388, 8.132], [0.745, 3.134, 7.554], [2.126, 9.584, 9.472], [5.169, 7.424, 21.347], [5.539, 1.252, 15.726], [8.782, 1.367, 17.448], [8.32, 6.067, 16.402], [5.168, 3.54, 22.82], [6.834, 8.612, 18.605], [3.418, 4.836, 22.45], [10.232, 1.796, 14.424], [1.669, 3.541, 22.823], [6.92, 10.087, 22.448], [10.419, 1.057, 21.062], [6.918, 3.586, 20.866], [5.23, 6.563, 14.115], [5.171, 8.792, 22.818], [5.168, 0.732, 22.872], [8.385, 1.944, 15.424], [3.417, 3.585, 20.866], [1.473, 6.492, 17.38], [3.419, 10.087, 22.448], [10.192, 10.866, 18.446], [6.916, 4.836, 22.45], [10.176, 4.042, 18.634], [5.184, 7.577, 19.306], [1.797, 2.264, 19.182], [3.419, 1.058, 21.058], [10.241, 5.505, 17.018], [8.667, 7.422, 21.348], [10.422, 8.837, 20.862], [7.503, 10.399, 17.836], [8.267, 4.985, 18.328], [10.419, 10.084, 22.449], [1.99, 10.014, 18.455], [3.42, 6.309, 21.061], [0.226, 8.096, 16.965], [8.675, 2.545, 19.203], [1.668, 7.422, 21.346], [1.605, 7.549, 19.186], [3.278, 7.558, 17.081], [2.494, 4.125, 13.56], [8.669, 8.791, 22.819], [8.668, 0.733, 22.877], [6.665, 3.862, 18.82], [4.753, 3.636, 15.143], [6.798, 2.549, 13.539], [10.42, 3.584, 20.868], [1.535, 1.175, 17.343], [0.049, 8.993, 18.782], [3.377, 3.693, 18.819], [1.586, 2.4, 15.206], [5.17, 2.173, 21.348], [3.42, 8.836, 20.864], [1.668, 5.982, 22.873], [5.168, 5.982, 22.875], [4.13, 7.653, 15.231], [1.668, 2.172, 21.35], [8.67, 3.542, 22.823], [7.307, 4.555, 15.508], [5.101, 2.329, 19.231], [8.665, 5.982, 22.876], [6.917, 6.308, 21.06], [1.665, 4.902, 18.66], [6.922, 8.837, 20.863], [1.668, 8.791, 22.817], [6.921, 1.06, 21.06], [1.67, 0.732, 22.876], [3.542, 8.746, 18.733], [10.418, 4.836, 22.452], [3.109, 2.794, 17.029], [4.995, 4.805, 18.438], [8.747, 8.001, 19.19], [8.671, 2.174, 21.351], [10.416, 6.309, 21.062], [2.553, 5.278, 15.991], [0.103, 8.22, 13.568], [9.929, 3.603, 13.658], [10.061, 8.942, 15.313], [6.92, 2.588, 17.296], [7.033, 7.375, 17.065], [5.536, 4.686, 12.431], [5.05, 9.826, 18.198], [5.71, 1.043, 17.765], [6.661, 2.84, 15.2], [2.949, 3.681, 15.308], [10.433, 2.728, 17.23]]}, "run_times": ["melt and quench of 2 cells with the learned potential PET-MAD, 64 runs (156 atoms): 2,168 to 6,032 s each on 4 vCPUs (AMD EPYC, Intel Xeon).", "r²SCAN relaxation, 128 runs (156 atoms): 76 to 901 s each on 16 vCPUs (AMD EPYC, Intel Xeon).", "HSE06 single point, 4 runs (156 atoms): 387 to 695 s each on 16 vCPUs (AMD EPYC)."]}